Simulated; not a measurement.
{"material": "amorphous SiO₂/largely crystalline HfO₂ with an oxide layer of 75% Ca and 25% Ti", "family": "dipole layers between amorphous silica and largely crystalline hafnia", "design": {"dopant": "Ti", "codopant": "Ca", "share": 75}, "added_cations_1e14_per_cm2": {"Ca": 5.44, "Ti": 1.81}, "method": "Learned potentials made this structure. NEP89 quenched the two films, and PET-MAD relaxed them, and then, with every mass set to 25 u, melted the middle of the stack at 5000 K, held it at 3200 K for 4.5 ps, cooled it to 1400 K in 9 ps and then to 100 K, and relaxed it. r²SCAN at 500 eV (PAW, Γ point, dipole correction) then relaxed it for up to 12 steps, towards 0.12 eV/Å. Atoms tagged 0 stayed where the potentials put them, and those tagged 2 moved as one body. The undoped stacks' and crystalline oxides' values were calculated beforehand in the DFT code, with the same PAW files. A threshold shift is the vacuum step of a blank, which is the same stack with a layer of HfO₂, less this stack's.", "check_against_measurements": "This method missed its check: for six elements, differences between mean shifts were 0.32 V off, where 0.25 was allowed and predicting no change gives 0.44. That supports a large change's direction, and not its size. The other quantities are unchecked. No measured shift was compared for Ca. Measured with Ti alone, in other stacks: about +0.25 V for 1 nm of its oxide (Maeng et al., Applied Physics Letters 96, 082905, 2010).", "limits": "There is no silicon channel, gate metal or fixed charge, and the layer was put at the interface by hand. The potentials have no explicit long-range electrostatics. PET-MAD's energies favour large dipoles more than r²SCAN's do, so it probably exaggerates differences between layers. The slab's free faces can set its gap. The melt's height is fixed by an assumed volume for each oxide, which the added thickness mostly repeats.", "note": "This is one small glass. Its step scatters from glass to glass by 0.6 to 1.2 V, depending on the layer, so only the mean of many is a prediction. A state's shares are as the DFT code divides it among the atoms, and another division would give other shares.", "zero_of_the_shifts": "The blank only adds HfO₂ to HfO₂, which should shift nothing, yet its vacuum step lies 0.26 ± 0.05 V from that of the stack with no layer, for an unknown cause. So the zero of these shifts is unsure by about that much, and those from the blank were mostly more negative than the measured ones.", "threshold_shift_of_all_cells_V": {"mean": -0.563, "standard_error": 0.072, "cells": 128, "mean_from_the_stack_with_no_layer": -0.298}, "r2SCAN": {"vacuum_step_hafnia_less_silica_eV": -1.659, "slab_gap_eV": 3.512, "highest_filled_state_shares": {"Si": 0.03, "O": 0.94, "Hf": 0.0, "Ca": 0.02, "Ti": 0.0}, "lowest_empty_state_shares": {"Si": 0.02, "O": 0.2, "Hf": 0.04, "Ca": 0.02, "Ti": 0.73}, "threshold_shift_V": -0.136, "largest_force_left_eV_per_angstrom": 0.112, "dopants": {"Ca": {"effective_coordination_number": 4.72, "oxygen_bond_angstrom": 2.333, "share_of_its_oxygens_on_Si": 0.44, "share_of_its_oxygens_on_Hf": 0.48}, "Ti": {"effective_coordination_number": 4.19, "oxygen_bond_angstrom": 1.878, "share_of_its_oxygens_on_Si": 0.6, "share_of_its_oxygens_on_Hf": 0.2}}, "Si_O_Si_bridges": 43, "oxygens_on_one_Si": 10, "O_O_bonds": 0}, "structure_from_the_learned_potentials": {"cell_angstrom": [10.5, 10.5, 28.0], "elements": "Si O O Si O O Si O O O O O O O O O O O Si Si O Si O O O O Si Si O O Si O O Si Si O Si O Si Si O O O O Si Si O O O O O O O Si Si O O O Si Si Si O O Si O O O Si O O O Si O O O O Hf O O O O Hf O O O O Hf O O O O O O Hf O Hf O O Hf O O O O Hf Hf Hf Hf Hf O Hf Hf Hf Hf O Hf Hf Hf O Hf O O O O Hf O Hf O O O O O O O O O O Hf O O Hf O Hf O O O O O Ca O O O Ca Ti O Ca O O Ca Ca O Ca Ti", "tags": "001001101000110110010000100110111011001001111000011011011100100101110101111211211112112222121222212212221121211121221122111221112212122211222112111111111111111111", "positions_angstrom": [[9.808, 4.388, 5.901], [6.827, 3.411, 7.695], [8.853, 6.057, 11.733], [0.954, 9.727, 6.348], [6.502, 7.398, 5.352], [6.06, 4.476, 10.132], [2.227, 5.507, 9.836], [2.878, 5.903, 8.257], [8.472, 7.54, 9.671], [0.759, 0.532, 5.362], [5.803, 4.938, 5.904], [9.678, 7.114, 7.356], [6.364, 2.738, 15.297], [4.126, 7.327, 14.211], [9.866, 4.404, 7.516], [3.399, 8.497, 9.306], [6.817, 0.626, 11.862], [4.779, 7.23, 7.189], [6.358, 0.833, 6.336], [5.582, 0.754, 10.789], [8.28, 4.0, 5.506], [10.03, 7.358, 5.793], [0.396, 3.266, 5.408], [7.738, 0.859, 7.235], [5.928, 1.914, 9.709], [0.888, 8.255, 5.667], [6.811, 3.658, 6.098], [9.061, 7.561, 11.147], [1.654, 1.468, 12.038], [4.859, 0.7, 7.052], [10.477, 4.144, 8.95], [1.907, 8.425, 13.014], [5.722, 5.888, 12.432], [3.263, 0.778, 7.487], [5.814, 3.356, 8.979], [2.446, 6.553, 11.062], [3.914, 7.117, 8.532], [10.159, 9.804, 7.37], [4.778, 8.465, 10.297], [6.037, 6.415, 6.547], [4.265, 3.652, 8.514], [9.993, 3.825, 12.569], [5.128, 6.984, 9.694], [0.628, 5.493, 9.609], [5.333, 7.277, 13.189], [0.844, 1.93, 6.213], [7.196, 6.24, 7.706], [6.655, 10.052, 5.355], [10.175, 5.834, 5.226], [2.804, 4.055, 10.418], [9.294, 3.837, 10.053], [2.39, 1.992, 6.776], [0.162, 7.877, 11.17], [2.883, 2.982, 9.111], [7.415, 8.677, 5.749], [8.422, 8.777, 11.942], [1.307, 3.225, 8.726], [3.124, 1.352, 9.035], [9.21, 0.554, 7.882], [8.287, 7.394, 8.124], [0.573, 4.496, 13.616], [6.299, 2.237, 5.492], [8.869, 8.301, 5.105], [1.369, 7.262, 12.089], [10.222, 1.77, 7.413], [7.481, 3.937, 12.102], [5.563, 9.827, 9.956], [5.88, 4.425, 11.755], [7.6, 8.695, 7.392], [9.206, 0.474, 9.481], [2.43, 9.941, 7.016], [8.923, 4.449, 11.518], [4.89, 3.355, 12.385], [4.737, 0.162, 17.118], [4.683, 8.147, 17.251], [6.418, 8.948, 22.884], [4.943, 1.447, 15.439], [9.955, 7.92, 18.619], [2.92, 8.95, 22.886], [7.895, 8.003, 17.006], [6.461, 7.902, 19.072], [9.935, 9.238, 17.059], [3.402, 1.453, 14.21], [4.665, 6.545, 20.881], [10.064, 8.34, 15.401], [4.444, 5.334, 17.276], [4.663, 2.547, 22.458], [9.916, 6.509, 22.842], [1.166, 9.27, 21.072], [2.916, 3.696, 22.895], [6.473, 5.43, 19.159], [6.414, 1.254, 22.828], [6.349, 0.066, 19.207], [2.917, 10.385, 21.352], [1.159, 1.299, 20.872], [6.418, 10.385, 21.355], [4.662, 1.294, 20.872], [1.6, 8.012, 17.043], [9.918, 10.389, 21.358], [9.918, 8.952, 22.89], [9.974, 5.357, 19.066], [4.668, 9.268, 21.066], [8.167, 1.298, 20.876], [4.668, 7.801, 22.462], [1.253, 1.369, 18.736], [8.08, 1.395, 18.719], [1.164, 2.547, 22.462], [2.876, 4.077, 17.713], [6.411, 3.696, 22.885], [1.217, 6.774, 18.717], [8.142, 6.669, 18.654], [10.036, 4.341, 17.12], [8.169, 7.801, 22.463], [8.154, 10.492, 17.25], [6.415, 5.136, 21.361], [2.915, 5.136, 21.368], [4.724, 6.663, 18.758], [1.054, 2.934, 17.495], [1.167, 7.803, 22.467], [9.915, 1.256, 22.833], [5.842, 0.001, 14.322], [2.957, 0.132, 19.198], [1.378, 5.455, 17.132], [9.917, 5.139, 21.369], [8.17, 6.547, 20.88], [3.003, 9.253, 17.691], [9.939, 0.507, 19.213], [6.36, 2.543, 18.744], [8.167, 4.021, 21.075], [8.171, 9.27, 21.07], [2.864, 5.389, 19.282], [2.917, 6.508, 22.838], [8.841, 2.853, 17.649], [2.912, 1.254, 22.823], [1.166, 4.022, 21.08], [6.42, 6.505, 22.833], [6.424, 9.25, 17.616], [1.222, 10.481, 17.26], [4.662, 4.018, 21.07], [8.165, 2.55, 22.462], [9.914, 3.698, 22.894], [4.661, 1.56, 18.765], [2.958, 2.661, 19.183], [1.163, 6.55, 20.884], [8.328, 5.49, 16.946], [2.952, 7.907, 19.156], [8.595, 0.233, 13.72], [3.583, 9.871, 13.17], [6.73, 7.912, 13.796], [2.002, 3.791, 13.554], [10.288, 4.594, 15.047], [8.452, 6.931, 15.055], [7.265, 9.784, 13.166], [4.187, 2.66, 16.989], [6.42, 4.085, 17.149], [4.203, 0.903, 11.61], [4.87, 8.36, 11.936], [2.01, 7.086, 15.017], [10.096, 0.139, 11.405], [0.826, 6.095, 13.16], [7.476, 2.19, 13.527], [2.996, 2.375, 12.631]]}, "structure_after_r2SCAN": {"cell_angstrom": [10.5, 10.5, 28.0], "elements": "Si O O Si O O Si O O O O O O O O O O O Si Si O Si O O O O Si Si O O Si O O Si Si O Si O Si Si O O O O Si Si O O O O O O O Si Si O O O Si Si Si O O Si O O O Si O O O Si O O O O Hf O O O O Hf O O O O Hf O O O O O O Hf O Hf O O Hf O O O O Hf Hf Hf Hf Hf O Hf Hf Hf Hf O Hf Hf Hf O Hf O O O O Hf O Hf O O O O O O O O O O Hf O O Hf O Hf O O O O O Ca O O O Ca Ti O Ca O O Ca Ca O Ca Ti", "tags": "001001101000110110010000100110111011001001111000011011011100100101110101111211211112112222121222212212221121211121221122111221112212122211222112111111111111111111", "positions_angstrom": [[9.808, 4.388, 5.901], [6.827, 3.411, 7.695], [8.892, 6.052, 11.697], [0.954, 9.727, 6.348], [6.502, 7.398, 5.352], [6.079, 4.467, 10.141], [2.248, 5.458, 9.787], [2.878, 5.903, 8.257], [8.378, 7.554, 9.681], [0.759, 0.532, 5.362], [5.803, 4.938, 5.904], [9.678, 7.114, 7.356], [6.826, 2.734, 14.953], [4.153, 7.469, 14.085], [9.866, 4.404, 7.516], [3.493, 8.556, 9.269], [7.015, 0.662, 11.849], [4.779, 7.23, 7.189], [6.358, 0.833, 6.336], [5.761, 0.736, 10.782], [8.28, 4.0, 5.506], [10.03, 7.358, 5.793], [0.396, 3.266, 5.408], [7.738, 0.859, 7.235], [5.992, 1.914, 9.694], [0.888, 8.255, 5.667], [6.811, 3.658, 6.098], [9.111, 7.551, 11.09], [1.762, 1.353, 11.933], [4.859, 0.7, 7.052], [10.479, 4.113, 8.936], [1.913, 8.539, 12.704], [5.732, 5.848, 12.455], [3.263, 0.778, 7.487], [5.824, 3.354, 8.981], [2.554, 6.576, 10.912], [3.914, 7.117, 8.532], [10.159, 9.804, 7.37], [4.896, 8.48, 10.227], [6.037, 6.415, 6.547], [4.265, 3.652, 8.514], [10.024, 3.815, 12.484], [5.159, 6.97, 9.658], [0.642, 5.44, 9.623], [5.41, 7.297, 13.127], [0.844, 1.93, 6.213], [7.196, 6.24, 7.706], [6.655, 10.052, 5.355], [10.175, 5.834, 5.226], [2.805, 4.02, 10.395], [9.261, 3.827, 10.001], [2.39, 1.992, 6.776], [0.216, 7.827, 10.889], [2.888, 2.962, 9.091], [7.415, 8.677, 5.749], [8.645, 8.754, 12.005], [1.308, 3.196, 8.713], [3.134, 1.34, 9.035], [9.21, 0.554, 7.882], [8.287, 7.394, 8.124], [0.718, 4.545, 13.384], [6.299, 2.237, 5.492], [8.869, 8.301, 5.105], [1.438, 7.308, 11.851], [10.222, 1.77, 7.413], [7.513, 3.907, 12.104], [5.748, 9.813, 9.924], [5.911, 4.389, 11.767], [7.6, 8.695, 7.392], [9.258, 0.446, 9.477], [2.43, 9.941, 7.016], [8.909, 4.451, 11.456], [4.86, 3.35, 12.336], [5.185, 0.378, 16.824], [5.15, 8.344, 16.934], [6.904, 9.154, 22.549], [5.266, 1.591, 15.104], [10.398, 8.103, 18.324], [3.406, 9.157, 22.551], [8.371, 8.207, 16.672], [6.931, 8.109, 18.723], [10.395, 9.362, 16.724], [3.535, 1.473, 14.114], [5.15, 6.752, 20.547], [10.52, 8.341, 15.116], [4.931, 5.506, 16.963], [5.149, 2.754, 22.123], [10.402, 6.716, 22.508], [1.652, 9.476, 20.738], [3.402, 3.902, 22.561], [6.936, 5.625, 18.844], [6.9, 1.461, 22.494], [6.831, 0.256, 18.866], [3.403, 10.591, 21.018], [1.645, 1.506, 20.538], [6.904, 10.592, 21.021], [5.148, 1.501, 20.537], [1.985, 8.246, 16.781], [10.404, 10.596, 21.024], [10.404, 9.159, 22.556], [10.444, 5.545, 18.766], [5.153, 9.474, 20.732], [8.653, 1.505, 20.542], [5.154, 8.008, 22.128], [1.723, 1.547, 18.394], [8.549, 1.554, 18.391], [1.65, 2.754, 22.128], [3.332, 4.274, 17.38], [6.897, 3.902, 22.551], [1.682, 6.97, 18.409], [8.582, 6.876, 18.339], [10.452, 4.52, 16.892], [8.655, 8.008, 22.128], [8.646, 10.67, 16.934], [6.901, 5.342, 21.027], [3.401, 5.343, 21.033], [5.201, 6.853, 18.416], [1.495, 3.144, 17.214], [1.653, 8.01, 22.133], [10.4, 1.463, 22.498], [5.874, -0.128, 14.223], [3.428, 0.324, 18.861], [1.814, 5.663, 16.792], [10.402, 5.346, 21.034], [8.656, 6.754, 20.546], [3.469, 9.439, 17.366], [10.419, 0.704, 18.892], [6.833, 2.729, 18.405], [8.653, 4.228, 20.741], [8.656, 9.477, 20.736], [3.328, 5.587, 18.94], [3.403, 6.715, 22.504], [9.268, 3.011, 17.292], [3.398, 1.46, 22.489], [1.652, 4.229, 20.746], [6.906, 6.712, 22.498], [6.886, 9.454, 17.259], [1.678, 10.686, 16.911], [5.148, 4.225, 20.736], [8.651, 2.756, 22.128], [10.4, 3.905, 22.56], [5.134, 1.766, 18.435], [3.438, 2.867, 18.842], [1.648, 6.757, 20.55], [8.74, 5.676, 16.67], [3.423, 8.099, 18.823], [8.666, 0.079, 13.908], [3.679, 9.835, 13.134], [6.828, 7.873, 13.714], [2.097, 3.781, 13.318], [10.532, 4.727, 14.838], [8.769, 7.065, 14.744], [7.347, 9.789, 13.143], [4.639, 2.864, 16.632], [6.876, 4.223, 16.78], [4.36, 0.844, 11.577], [5.003, 8.364, 11.859], [2.032, 7.163, 14.821], [10.48, -0.095, 11.197], [0.911, 6.124, 12.892], [8.299, 2.222, 13.505], [3.104, 2.305, 12.522]]}, "run_times": ["melt and quench of 2 cells with the learned potential PET-MAD, 64 runs (162 atoms): 3,599 to 6,695 s each on 4 vCPUs (AMD EPYC, Intel Xeon).", "r²SCAN relaxation, 128 runs (162 atoms): 122 to 796 s each on 16 vCPUs (AMD EPYC, Intel Xeon).", "HSE06 single point, 4 runs (162 atoms): 448 to 781 s each on 16 vCPUs (AMD EPYC, Intel Xeon)."]}